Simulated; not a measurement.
{"formula": "Ti3Hg", "space_group": "Pm-3n", "property": "Bader charges", "method": {"name": "r²SCAN, with Bader's analysis of the density", "program": "our DFT code", "known_error": "In our tests on over 100 crystals, our DFT code's and VASP's mean charges of an element differed by 0.01 e in the median, and by about 0.3 e at most, in perchlorates, where our DFT code's match a calculation with all the electrons."}, "notes": ["A Bader charge is not an oxidation state: in a salt it's usually smaller, and in an alloy it also counts how the atoms share the space.", "Our own script averages the atoms' charges, and gives any maximum of the density on a bond between two like atoms of a non-metal or metalloid to those atoms.", "Electrons between the atoms, as in an electride, count as an atom's unless the density has a maximum there.", "The values leave out spin–orbit coupling."], "caution": "The crystal's structure or ground state is in some doubt; see the notes after the results.", "values": {"mean_charges_e": {"Ti": 0.73, "Hg": -2.18}, "mean_basin_volumes_Å3": {"Ti": 13.7, "Hg": 28.1}}, "structure": {"cell": {"a": 5.175}, "sites": [["Ti", "6c", 0.25, 0, 0.5], ["Hg", "2a", 0, 0, 0]], "relaxed_in": "r²SCAN", "starting_structure": "a measured one from the Crystallography Open Database"}, "ground_state": {"method": "r²SCAN", "program": "our DFT code", "energy_above_hull_meV_per_atom": 0, "magnetic_order": "antiferromagnetic"}, "notes_on_the_results": {"notes": ["The remaining notes are on the crystal's structure and ground state.", "DFT often gives a metal weak moments that the real one lacks, so this one's may not be real."]}, "run_times": {"this_property": ["Our DFT code, r²SCAN single point with Bader charges (16 atoms, 432 k-points, spin-polarised): 43 s on 16 vCPUs (AMD EPYC)."]}}